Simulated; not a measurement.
{"formula": "Y2SiO4(CO3)", "space_group": "P-1", "property": "band gap", "method": {"name": "HSE06, without phonons or spin–orbit coupling, but for the values that name the coupling", "program": "dft"}, "notes": ["HSE06's band edges were sought on its k-mesh, at points where the ground state's bands lie at or near their edges, and where its own levels pointed to a narrower gap. So a place that symmetry doesn't fix is usually taken from those bands, and is only rough.", "Coordinates of k are in the reciprocal axes of the conventional cell."], "values": {"band_gap_eV": 6.88, "gap_type": "indirect", "valence_top_at": "Γ", "conduction_bottom_at": "zone-boundary point k = (0, 0.5, −0.5)", "least_direct_gap_eV": 6.93, "least_direct_gap_at": "near k = (0.08, 0.33, 0.42)", "band_gap_with_spin_orbit_eV": 6.88}, "structure": {"cell": {"a": 6.464, "b": 6.579, "c": 6.654, "alpha": 95.63, "beta": 116.35, "gamma": 92.57}, "sites": [["Y", "2i", 0.2438, 0.3316, 0.3113], ["Y", "2i", 0.2489, 0.0857, 0.7983], ["Si", "2i", 0.2365, 0.842, 0.2586], ["C", "2i", 0.3054, 0.5891, 0.7666], ["O", "2i", 0.0204, 0.2482, 0.9377], ["O", "2i", 0.1566, 0.7158, 0.75], ["O", "2i", 0.1679, 0.0161, 0.4115], ["O", "2i", 0.2348, 0.403, 0.6653], ["O", "2i", 0.3725, 0.6678, 0.4071], ["O", "2i", 0.3862, 0.9666, 0.1591], ["O", "2i", 0.4775, 0.3537, 0.122]], "relaxed_in": "r²SCAN", "starting_structure": "a measured one from the Crystallography Open Database"}, "ground_state": {"method": "r²SCAN", "program": "dft", "energy_above_hull_meV_per_atom": 0, "band_gap_eV": 5.58, "magnetic_order": "none"}, "notes_on_the_results": {"notes": ["Spin–orbit coupling doesn't change the gap in r²SCAN on this structure, and so is taken not to change HSE06's."], "on_the_method": {"known_error": "In our tests on 19 crystals other than halides to which it gave over 6 eV, HSE06 missed the measured gap, mostly an edge of absorption, by 0.65 eV on average, and was usually too narrow."}}, "run_times": {"this_property": ["HSE06 single point with band energies (22 atoms, 3×3×3 k-mesh, bands at 5 k-points): 64 s on 16 vCPUs (AMD EPYC).", "r²SCAN+SOC single point with band energies (22 atoms, 48 k-points, with a search for the band edges): 14 min on 16 vCPUs (Intel Xeon).", "Together these used 3.9 vCPU-hours.", "Of these, the runs added for a study of the band edges with spin–orbit coupling used 3.6 vCPU-hours."]}}